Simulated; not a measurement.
{"formula": "CrRh5Zn2", "space_group": "I4/mmm", "property": "orbital make-up of the electronic states", "method": {"name": "r²SCAN, with Löwdin's projections of the states", "program": "our DFT code", "known_error": "In our tests on 61 crystals, our DFT code and VASP agreed within 0.05 eV on a centre and 1 point on a share nine times in ten, but another choice of orbitals often changes a share by 10 to 60% of itself, and typically moves a centre by 0.1 eV, or by 0.3 for an early metal's d and 0.7 for a metal's p."}, "notes": ["Our DFT code projects the states on free atoms' orbitals, made orthogonal by Löwdin's method, and our own script averages over energy, so counts and shares are approximate.", "A shell's centre is the mean energy of the middle 80% of its filled states, over all its element's atoms, and its marks are the means around their 10% and 90% points. Its count includes its share of the bonds, so a formally empty shell has one too.", "In our tests against measurement (in arXiv:1505.05245 and arXiv:2007.11150), r²SCAN put the d states of Zn and Cd 1.6 to 3.2 eV too high.", "Energies are from the Fermi level, and states are counted down to −12 eV, or −17 for Cr 3d and Zn 3d. A shell may have gaps between its marks, so its centre is a mean and needn't be a level. Weight in a distant band can pull a mark far out, and the centre too.", "Densities of states are of both spins, and are converged to about 5%, except beside narrow peaks and in dips. Those at the Fermi level are averaged over about 0.1 eV, so beside a steep edge they take in its tail.", "The rest of the states lies in shells that aren't named, such as most elements' outer s, or in no orbital, as between the atoms. Most metals' empty p shells aren't projected on, so their neighbours' counts and shares take in part of that weight.", "The remaining notes are on the crystal's structure and ground state.", "r²SCAN puts the magnetic metals Cr, Fe and Co too low in energy beside many of their compounds, so one that has been made can seem unstable, most of all where that element is among its competing phases.", "r²SCAN can give a metal moments that are too large, or that the real one lacks, and can choose the wrong order."], "values": {"filled_shells": {"Cr 3d": {"electrons_per_atom": 4.9, "centre_eV": -2.32, "lower_mark_eV": -4.7, "upper_mark_eV": -0.5}, "Rh 4d": {"electrons_per_atom": 8.4, "centre_eV": -2.79, "lower_mark_eV": -5.0, "upper_mark_eV": -0.8}, "Zn 3d": {"electrons_per_atom": 10.0, "centre_eV": -7.2, "lower_mark_eV": -7.6, "upper_mark_eV": -6.3}}, "states_at_the_fermi_level_per_eV_per_atom": 0.64, "mean_states_per_eV_per_atom_in_ranges_from_the_fermi_level": {"−1.5 to 0 eV": 1.1, "−0.3 to 0 eV": 0.65, "0 to 0.3 eV": 0.77, "0 to 1.5 eV": 0.67}, "shares_at_the_fermi_level_percent": {"Rh 4d": 68, "Cr 3d": 19, "Zn 3d": 1, "the rest": 12}, "states_at_the_fermi_level_per_eV_per_atom_of_its_element": {"Cr 3d": 0.97, "Rh 4d": 0.7, "Zn 3d": 0.016}}, "structure": {"cell": {"a": 3.891, "c": 14.235}, "sites": [["Cr", "2a", 0, 0, 0], ["Rh", "2b", 0, 0, 0.5], ["Rh", "8g", 0, 0.5, 0.1257], ["Zn", "4e", 0, 0, 0.2495]], "relaxed_in": "r²SCAN", "starting_structure": "a calculated one from the Alexandria database"}, "ground_state": {"method": "r²SCAN", "program": "our DFT code", "energy_above_hull_meV_per_atom": 46, "magnetic_order": "ferromagnetic"}, "notes_on_the_results": {"notes": ["Within 1.5 eV of the Fermi level the density of states, per eV and atom and averaged over about 0.1 eV, is highest (1.53) at −1.00 eV. Within 1.5 eV of the Fermi level it is lowest (0.26) at the upper end of that range."]}, "run_times": {"this_property": ["Our DFT code, r²SCAN single point with density of states (8 atoms, 10×10×10 k-mesh, 18×18×18 k-mesh for the density of states, spin-polarised): 44 s on 16 vCPUs (AMD EPYC)."]}}